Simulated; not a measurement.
{"formula": "SrSi2B2O8", "space_group": "Pnma", "property": "Seebeck coefficient against doping and temperature", "of": {"carriers": "holes"}, "method": {"name": "Boltzmann equation at a constant relaxation time, on HSE06's bands with spin–orbit coupling, as our own script fitted them to its levels and r²SCAN's", "program": "The DFT code and BoltzTraP2 26.3.1", "known_error": "In our only tests with gaps over 1 eV in r²SCAN, on three oxides and TiCoSb, whose gaps reach 2.2 eV, it fell short of all 14 measured coefficients, typically by a third. Our checks add no k-points between the lines that a note describes, so a value can occasionally be off by several times what they show, above all where many bands cross near an edge, as in a supercell."}, "notes": ["Each mass is that of one parabolic band with as many holes and the same conductivity or Seebeck coefficient.", "The values without an axis are for grains of all orientations side by side.", "While one sign of carrier conducts, the coefficient depends on how the relaxation time changes with energy, and not on its length. The second set of values has scattering in proportion to the density of states, which in doped crystals missed measurements by more, nearly always falling short, and sometimes had the wrong sign.", "Doping only moves the Fermi level in the static crystal's bands, which is crude at 10²¹ per cm³. Phonon drag and polarons are left out, and whether the crystal can be so doped or so heated isn't calculated.", "The remaining notes are on the crystal's structure and ground state.", "The gap in r²SCAN is typically 20 to 30% too narrow, by our tests."], "caution": "Some of these results are doubtful; see the notes after them.", "values": {"net_doping_per_cm3": [1e+18, 1e+19, 1e+20, 1e+21], "seebeck_coefficient_microvolt_per_K": {"300 K": [813, 615, 416, 217], "600 K": [858, 659, 460, 261], "900 K": [875, 677, 478, 278]}, "seebeck_coefficient_with_scattering_by_density_of_states_microvolt_per_K": {"300 K": [862, 664, 466, 272], "600 K": [906, 708, 509, 308], "900 K": [912, 713, 514, 313]}, "seebeck_coefficient_by_axis_microvolt_per_K": {"a": {"300 K": [764, 566, 367, 161], "600 K": [null, null, null, null], "900 K": [null, null, null, null]}, "b": {"300 K": [849, 651, 452, 252], "600 K": [883, 684, 485, 284], "900 K": [889, 691, 492, 291]}, "c": {"300 K": [null, null, null, null], "600 K": [null, null, null, null], "900 K": [null, null, null, null]}}, "conductivity_over_relaxation_time_1e18_per_ohm_m_s": {"300 K": [0.0014, 0.014, 0.14, 1.4], "600 K": [0.0012, 0.012, 0.12, 1.2], "900 K": [0.0012, 0.012, 0.12, 1.2]}, "conductivity_over_relaxation_time_by_axis_1e18_per_ohm_m_s": {"a": {"300 K": [0.0016, 0.016, 0.16, 1.4], "600 K": [null, null, null, null], "900 K": [null, null, null, null]}, "b": {"300 K": [0.0024, 0.024, 0.24, 2.4], "600 K": [0.0027, 0.027, 0.27, 2.7], "900 K": [0.0028, 0.028, 0.28, 2.8]}, "c": {"300 K": [null, null, null, null], "600 K": [null, null, null, null], "900 K": [null, null, null, null]}}, "fermi_level_below_the_valence_band_top_eV": {"300 K": [-0.2, -0.14, -0.08, -0.02], "600 K": [-0.43, -0.31, -0.19, -0.07], "900 K": [-0.67, -0.49, -0.31, -0.12]}, "conductivity_mass_in_electron_masses": {"300 K": [19, 19, 20, 21], "600 K": [23, 23, 23, 23], "900 K": [24, 24, 24, 24]}, "seebeck_mass_in_electron_masses": {"300 K": [12, 12, 12, 11], "600 K": [8.4, 8.4, 8.3, 8.0], "900 K": [6.4, 6.4, 6.4, 6.1]}, "highest_power_factor_over_relaxation_time_1e10_W_per_m_K2_s": {"300 K": 6.4, "600 K": 8.3, "900 K": 9.0}, "doping_at_that_power_factor_per_cm3": {"300 K": 1e+21, "600 K": 1e+21, "900 K": 1e+21}, "seebeck_coefficient_at_that_power_factor_microvolt_per_K": {"300 K": 217, "600 K": 261, "900 K": 278}, "gap_of_these_bands_eV": 7.45}, "structure": {"cell": {"a": 8.154, "b": 7.93, "c": 8.94}, "sites": [["Sr", "4c", 0.1127, 0.25, 0.0786], ["Si", "8d", 0.0611, 0.059, 0.6914], ["B", "8d", 0.235, 0.0819, 0.4158], ["O", "4c", 0.3048, 0.25, 0.4124], ["O", "4c", 0.4924, 0.25, 0.8268], ["O", "8d", 0.0895, 0.0726, 0.3213], ["O", "8d", 0.1344, 0.0359, 0.8594], ["O", "8d", 0.2007, 0.0176, 0.568]], "relaxed_in": "r²SCAN", "starting_structure": "a measured one from the Crystallography Open Database"}, "ground_state": {"method": "r²SCAN", "program": "dft", "energy_above_hull_meV_per_atom": 0, "magnetic_order": "none"}, "notes_on_the_results": {"notes": ["The holes are so heavy that they may hop rather than move in bands, which the calculation assumes.", "The bands are r²SCAN's, corrected by a fit to HSE06's own levels at 35 k-points. Near the edges the fit misses a point that is left out of it by about 1 meV, on average.", "The bands have a gap of 7.45 eV, against a gap of 6.27 eV in r²SCAN with spin–orbit coupling.", "Within 0.3 eV of their top, the valence bands have maxima at the zone-boundary point k = (0, 0, 0.5) (one valley, shared by 2 bands), at the zone-boundary point k = (0, 0.5, 0.5) (one valley, shared by 2 bands, 0.05 eV lower) and at the zone-boundary point k = (0, 0, 0.5) (one valley, 0.29 eV lower). Here k is in the reciprocal axes of the conventional cell. Valleys with a barrier of under 15 meV between them count as one. Where two bands cross, the interpolation can make the crossing look like a valley.", "The sums count the calculated bands' states within 1.2 eV of the band edges, with BoltzTraP2's limit on the Fermi function's argument (fd._FD_XMAX) set to 60. For the second set, our script finds the mean squared velocity at each energy in bins of 0.005 meV, on up to eight randomly shifted k-meshes.", "BoltzTraP2 interpolated the bands from 247 k-points that symmetry leaves distinct, and misses further points near the edges by about 1 meV. The crystal's lattice planes lie up to 8.9 Å apart, so each k-point near a band edge was put on a line of 12 across the zone, at right angles to those planes. As a check, the sums were repeated with lines of half as many, and with a Fourier series that is smoother from one line to the next, each time with other random shifts. That changes the given tables of Seebeck coefficients and conductivities by 5% or less, with a coefficient's size taken as at least 86 μV/K and at most 500. Any that it changes by over 5%, or doesn't give, is null, as is an axis's coefficient wherever its conductivity is. So is any mass or power factor that rests on one, or itself changes by over 10%, or whose best doping isn't settled.", "The highest power factor is sought among the dopings of 10¹⁷ to 10²¹ per cm³ that give the coefficient the carriers' own sign, and leave the Fermi level within 0.5 eV of the gap. At 300, 600 and 900 K it is still rising at one of those limits."]}, "run_times": {"this_property": ["r²SCAN+SOC single point with band energies, 5 runs (52 atoms, 3×3×3 k-mesh): from 52 s (bands at 5 k-points) to 96 s (bands at 20 k-points) on 16 vCPUs, summing to 5.6 min.", "Gaussian-process model of a hybrid's correction to the bands, 3 runs: 1 s each on 4 vCPUs (AMD EPYC), summing to 3 s.", "HSE06+SOC single point with band energies, 5 runs (52 atoms, 8 k-points, bands at 6 k-points, light settings): 3.3 to 4.3 min each on 32 vCPUs (Intel Xeon), summing to 19 min.", "r²SCAN+SOC single point with band energies, 3 runs (52 atoms, 3×3×3 k-mesh): from 2.4 min (bands at 54 k-points) to 6.0 min (bands at 55 k-points) on 16 vCPUs (Intel Xeon), summing to 13 min.", "BoltzTraP2, band interpolation and Boltzmann transport, 3 runs (52 atoms, 23 bands): from 18 s (247 irreducible k-points) to 21 s (164 irreducible k-points) on 4 vCPUs (AMD EPYC), summing to 57 s.", "BoltzTraP2, band interpolation and search for valleys (52 atoms, 23 bands, 90 irreducible k-points): 2 s on 4 vCPUs (AMD EPYC).", "Together these used 15 vCPU-hours."]}}